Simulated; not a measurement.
{"formula": "Mn2PaF11", "space_group": "C2/c", "property": "electric field gradients and quadrupole couplings", "method": {"name": "r²SCAN+U (U = 1.7 eV on Mn)", "program": "dft", "known_error": "In our tests on 74 crystals, none a known magnet or with a U, 83 quadrupole couplings lay typically 10% from the measured ones, but small ones can be far off, and in four salts with nearly degenerate d orbitals Fe's Mössbauer splittings were mostly 1.6 to 3 times too large."}, "notes": ["The gradients are for atoms at rest. Vzz is the tensor's principal value of largest size. A coupling is the size of eQVzz/h, for the isotope's tabulated quadrupole moment Q (Stone, IAEA, INDC(NDS)-0833, 2021). A site's number counts its element's sites in the structure's order.", "Spin–orbit coupling is left out, which can move the gradients at and beside Pa. In our tests it moved some heavy elements' by next to nothing, and Bi's in Bi₂Se₃ by over half.", "The gradients are those of the magnetic state, whose order, uneven filling of the orbitals or slight distortion can give a site a gradient or an asymmetry that the structure's symmetry forbids. Where it makes a site's atoms differ, the largest is given. An NQR line leaves out the hyperfine field of that order, which would split it.", "The remaining notes are on the crystal's structure and ground state.", "Few compounds of Pa have been made, so a missing competing phase is likelier than usual.", "In our tests on five chlorides and bromides, the gap in r²SCAN with a U was up to 1.5 eV too narrow. We have tested no fluoride, whose gap may be several eV too narrow.", "r²SCAN+U can choose the wrong magnetic order, or give one to a crystal that really has none."], "caution": "The crystal's structure or ground state is in some doubt; see the notes after the results.", "structure": {"cell": {"a": 13.517, "b": 8.5, "c": 8.535, "beta": 127.93}, "sites": [["Mn", "8f", 0.2487, 0.0922, 0.1569], ["Pa", "4e", 0, 0.253, 0.25], ["F", "4c", 0.25, 0.25, 0], ["F", "8f", 0.1106, 0.308, 0.5653], ["F", "8f", 0.1127, 0.0459, 0.4139], ["F", "8f", 0.117, 0.1997, 0.1516], ["F", "8f", 0.1159, 0.4669, 0.3101], ["F", "8f", 0.2442, 0.0515, 0.7946]], "relaxed_in": "r²SCAN+U (U = 1.7 eV on Mn)", "starting_structure": "a calculated one from the Alexandria database"}, "values": {"sites": {"Mn": {"Vzz_1e21_V_per_m2": 4.27, "asymmetry": 0.44, "Vzz_axis": "towards a neighbouring F", "isotope": "55Mn", "quadrupole_coupling_size_MHz": 34.1, "highest_NQR_line_MHz": 9.87}, "Pa": {"Vzz_1e21_V_per_m2": null}, "F1": {"Vzz_1e21_V_per_m2": 15.5, "asymmetry": 0.18}, "F2": {"Vzz_1e21_V_per_m2": 9.09, "asymmetry": 0.26}, "F3": {"Vzz_1e21_V_per_m2": 9.19, "asymmetry": 0.28}, "F4": {"Vzz_1e21_V_per_m2": 10.9, "asymmetry": 0.2}, "F5": {"Vzz_1e21_V_per_m2": 10.8, "asymmetry": 0.2}, "F6": {"Vzz_1e21_V_per_m2": 16.7, "asymmetry": 0.05}}}, "ground_state": {"method": "r²SCAN+U", "program": "dft", "energy_above_hull_meV_per_atom": 76, "magnetic_order": "antiferromagnetic"}, "notes_on_the_results": {"notes": ["In 10²¹ V/m², Vzz comes out as +33.9 (asymmetry 0.13) at Pa. That isn't given as a value, since the f shell may be partly filled, and this calculation can't be relied on for which of its orbitals are filled.", "By Löwdin's projections, Mn's d orbitals hold 4.86 electrons, and dxy + dx²−y² − (dxz + dyz)/2 − dz² is +0.44, with z along the axis of Vzz. These counts move charge from anions to cations, so they compare only between sites with like neighbours, and to about 0.03 electron. A positive imbalance makes Vzz more positive, but uneven p orbitals, which aren't counted, often outweigh it.", "The remaining notes are on the crystal's structure and ground state.", "The electrons with a U may settle in several states, and this is the lowest that a search found in this cell."]}, "run_times": {"this_property": ["r²SCAN+U single point with electric field gradients (28 atoms, 105 k-points, spin-polarised): 47 s on 16 vCPUs (AMD EPYC).", "r²SCAN+U single point (28 atoms, 105 k-points, spin-polarised): 97 s on 16 vCPUs (Intel Xeon).", "Together these used 38 vCPU-minutes."]}}